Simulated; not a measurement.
{"formula": "MgZnSe2", "space_group": "Pmc2_1", "property": "lattice thermal conductivity", "of": {"temperature_K": 600}, "method": {"name": "the phonons' Boltzmann equation with three-phonon, four-phonon and isotope scattering, and wave-like tunnelling between branches, on forces from r²SCAN+rVV10", "program": "The DFT code, phono3py 4.13 and FourPhonon 1.3, with our own scripts for the force constants", "known_error": "In our tests near 300 K, some in PBEsol, crystals that were too anharmonic for this method or had imaginary modes came out at 0.3 to 4 times the measured value."}, "notes": ["Mg and Zn are ordered here on sites with like surroundings, over which a real sample may mix them at random. The conductivity is the ordered model's. Scattering by disorder is left out, so the disordered alloy's may be several times lower, above all where it mixes unlike masses.", "An element's sites are numbered in the order in which the structure lists them.", "Wavevectors q are in the reciprocal axes of the conventional cell.", "The remaining notes are on the crystal's structure and ground state.", "The gap in r²SCAN+rVV10 is typically 20 to 30% too narrow, by our tests."], "caution": "Some of these results are doubtful; see the notes after them.", "values": {"conductivity_W_per_m_K": null}, "structure": {"cell": {"a": 4.081, "b": 7.11, "c": 6.685}, "sites": [["Mg", "2a", 0, 0.1706, 0], ["Zn", "2b", 0.5, 0.3363, 0.4994], ["Se", "2a", 0, 0.1738, 0.3841], ["Se", "2b", 0.5, 0.3436, 0.8662]], "relaxed_in": "r²SCAN+rVV10", "starting_structure": "a calculated one from the Alexandria database"}, "ground_state": {"method": "r²SCAN+rVV10", "program": "dft", "energy_above_hull_meV_per_atom": 27, "magnetic_order": "none"}, "notes_on_the_results": {"notes": ["The conductivity isn't settled, since in displacements as large as thermal motion's at 600 K the cubic forces are 31.1% of the harmonic ones, and we trust force constants of the lattice at rest only up to 30%. Its phonons' widths are on average 2.4% of their frequencies. The fitted force constants give no imaginary phonon.", "The solution itself came to 5.13 W/(m K), as a mean over directions. That and the figures below may be far off, and count as no values. In our tests, crystals that were too anharmonic mostly came out at 0.4 to 0.9 times their measured conductivities, but CuI at 4 times. The force constants were fitted to the forces in 178 randomly displaced supercells, with Born charges found by perturbation theory with r²SCAN.", "By direction, the solution came to 5.64 W/(m K) along a, 4.69 along b and 5.06 along c.", "The heat capacity is 1.68 MJ/(m³ K). In displacements as large as classical thermal motion's, the cubic forces are 31% of the harmonic ones. The strongest bonds set that figure, which says little of a loosely held atom. Over all the modes, most of which carry little heat, the phonons' widths are on average 2.4% of their frequencies, and would be 1.0% without four-phonon scattering. Four-phonon collisions make 28% of the scattering of those that carry the heat.", "Half of the heat is carried by phonons below 42 cm⁻¹, and nine tenths below 95, in a spectrum that reaches 335 and whose widest gap runs from 233 to 273. Half is carried by free paths of over 46 nm, in modes that hold 1.4% of the heat capacity. Half is carried by phonons that are faster than 2.0 km/s, and half by those that live longer than 21 ps. These medians follow whichever modes still carry the heat, so more scattering can raise them.", "By frequency, 47% of the heat is carried below 40 cm⁻¹, and from there, in steps of 20 cm⁻¹, the shares are 22, 13, 8, 3 and 2%, with 4% above 140. By branch, counted from the lowest at each wavevector, the first 6 carry 23, 25, 23, 6, 3 and 4%, and the other 18 together 16%.", "These are the 8 modes with the largest shares of the heat on this mesh of 1,377 wavevectors, each with its number of equivalent wavevectors, its frequency, speed and lifetime, and their joint share: branch 3 at q = (0, 1/9, 0), ×2, 24 cm⁻¹, 4.5 km/s, 110 ps, 2.6%; branch 3 at q = (0, 0, 1/9), ×2, 27 cm⁻¹, 4.8 km/s, 83 ps, 2.5%; branch 3 at q = (0, 1/9, 1/9), ×4, 34 cm⁻¹, 4.4 km/s, 62 ps, 2.4%; branch 3 at q = (1/17, 1/9, 1/9), ×8, 39 cm⁻¹, 4.1 km/s, 35 ps, 2.1%; branch 3 at q = (1/17, 0, 0), ×2, 22 cm⁻¹, 4.5 km/s, 100 ps, 2.1%; branch 3 at q = (1/17, 0, 1/9), ×4, 32 cm⁻¹, 4.2 km/s, 56 ps, 2.0%; branch 3 at q = (1/17, 1/9, 0), ×4, 31 cm⁻¹, 4.2 km/s, 45 ps, 1.6%; branch 2 at q = (1/17, 1/9, 1/9), ×8, 22 cm⁻¹, 2.5 km/s, 65 ps, 1.4%. The modes nearest Γ also stand for the longer waves that the mesh misses, so their shares, and those of the lowest frequencies, depend on the mesh. The four-phonon rates are sampled at random, so the lifetime and share of a mode that is scattered mostly that way can be far off.", "It would be 47% higher without four-phonon scattering, 2% higher with one isotope of each element, and 1% lower by relaxation times, which treat every collision as resisting the flow. Tunnelling between modes gives 2% of it, or 0.13 W/(m K), which is left out of the shares of the heat above. Our own correction for the longest sound waves, which phono3py's mesh samples poorly, gives 10% of the conductivity. In grains of 100 nm, whose walls scatter every phonon, it is 3.24 W/(m K), or 63% as much. Of the heat in those grains, tunnelling aside, half is carried below 57 cm⁻¹ and nine tenths below 116, and the lowest three branches carry 57%. With the bulk crystal's tunnelling, the conductivity within such a grain is 3.81 W/(m K) along a, 2.85 along b and 3.07 along c. Tunnelling isn't calculated again for the mean values without four-phonon scattering, with one isotope of each element and in grains, but is held at 0.13 W/(m K).", "By the fitted force constants, the lowest optical mode at Γ is 50 cm⁻¹, moving the atoms mostly along a, with 50% of its kinetic energy on Zn and 50% on Se (49% on Se1); and the lowest mode of the waves that double the cell, at q = (0, 1/2, 0), is 35 cm⁻¹, moving the atoms mostly along a, with 57% of its kinetic energy on Se (38% on Se1 and 19% on Se2) and 38% on Zn. Under 40 cm⁻¹ the fit can be off by tens of cm⁻¹, and can hide a weak instability.", "A separate calculation of its harmonic spectrum, by frozen waves, found no imaginary mode at its own wavevectors."]}, "run_times": {"this_property": ["Drawing of randomly displaced supercells: 2 s on 4 vCPUs (AMD EPYC).", "r²SCAN+rVV10 single point, 154 runs: from 9 s (32 atoms, 2×2×2 k-mesh) to 43 s (40 atoms, 3×3×3 k-mesh) on 16 vCPUs (AMD EPYC), summing to 37 min.", "r²SCAN+rVV10 single point, 28 runs (24 atoms, 12 k-points): 23 to 34 s each on 4 vCPUs (AMD EPYC), summing to 13 min.", "r²SCAN DFPT permittivity and Born charges with their ground state (8 atoms, 90 k-points, further k-points of its own for the field's response): 32 s on 16 vCPUs (AMD EPYC).", "phono3py and FourPhonon, phonon Boltzmann transport with three-phonon scattering and randomly sampled four-phonon processes, after a fit of force constants to given forces (8 atoms, 1,377 three-phonon q-points): 4.8 min on 16 vCPUs (AMD EPYC).", "Together these used 12 vCPU-hours."]}}